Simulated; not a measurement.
{"formula": "Tl3YPu2Se6", "space_group": "C2/m", "property": "altermagnetism and spin splitting", "method": {"name": "r²SCAN+rVV10", "program": "dft", "known_error": "Its classing of a given order agreed with a second analysis for all 137 antiferromagnets in our tests, so it is as sure as the calculated order and structure."}, "notes": ["These values belong to the calculated collinear order, which may well not be the real one, and another order would have others.", "The values leave out spin–orbit coupling.", "The remaining notes are on the crystal's structure and ground state.", "A partly filled 5f shell has several states in r²SCAN, and a calculation can end in one that is up to 0.1 eV per atom above the lowest, with another gap and another ranking of the magnetic orders.", "The moments on plutonium are the spins alone, without the orbital moment, which opposes the spin and is usually as large or larger. The real moments on plutonium, and their order, may be quite different, or they may vanish. With five 5f electrons plutonium's real moment is about 1 μB at most, and with six it is zero, so a larger spin here doesn't mean a larger real moment.", "r²SCAN puts the filled 5f levels of plutonium too high and the empty ones too low, so the real gap may be much wider than r²SCAN's.", "With spin–orbit coupling a gap in r²SCAN+rVV10 is usually too narrow, so it needn't be nearer the real one than the gap without.", "r²SCAN+rVV10 can choose the wrong magnetic order, or give one to a crystal that really has none."], "caution": "The crystal's structure or ground state is in some doubt; see the notes after the results.", "values": {"is_altermagnet": false, "largest_spin_moment_within_a_sphere_μB": 4.82}, "structure": {"cell": {"a": 7.279, "b": 12.725, "c": 8.015, "beta": 107.89}, "sites": [["Tl", "2a", 0, 0, 0], ["Tl", "4g", 0, 0.3318, 0], ["Y", "2d", 0, 0.5, 0.5], ["Pu", "4h", 0, 0.1665, 0.5], ["Se", "4i", 0.2411, 0, 0.7088], ["Se", "8j", 0.2332, 0.3362, 0.7075]], "relaxed_in": "r²SCAN+rVV10", "starting_structure": "a calculated one from the Alexandria database"}, "ground_state": {"method": "r²SCAN+rVV10", "program": "dft", "energy_above_hull_meV_per_atom": 0, "magnetic_order": "antiferromagnetic", "kind_of_order_is_decided_in_this_method": false}, "notes_on_the_results": {"notes": ["In the calculated order, spins are parallel out to 4.21 Å, and opposed in all of the Pu–Pu pairs at 4.24 Å. The real crystal's pattern can be another.", "It isn't an altermagnet, since a translation takes one spin's atoms to the other's, which makes the two spins' bands the same at every k-point. None of the orders that were searched is one.", "The remaining notes are on the crystal's structure and ground state.", "The ground state's band edges weren't searched for again with spin–orbit coupling, so its gap with that may be too wide."]}}